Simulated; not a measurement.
{"material": "amorphous SiO₂/largely crystalline HfO₂ with an oxide layer of 50% Ba and 50% P", "family": "dipole layers between amorphous silica and largely crystalline hafnia", "design": {"dopant": "P", "codopant": "Ba", "share": 50}, "added_cations_1e14_per_cm2": {"Ba": 3.63, "P": 3.63}, "method": "Learned potentials made this structure. NEP89 quenched the two films, and PET-MAD relaxed them, and then, with every mass set to 25 u, melted the middle of the stack at 5000 K, held it at 3200 K for 4.5 ps, cooled it to 1400 K in 9 ps and then to 100 K, and relaxed it. r²SCAN at 500 eV (PAW, Γ point, dipole correction) then relaxed it for up to 12 steps, towards 0.12 eV/Å. Atoms tagged 0 stayed where the potentials put them, and those tagged 2 moved as one body. The undoped stacks' and crystalline oxides' values were calculated beforehand in the DFT code, with the same PAW files. A threshold shift is the vacuum step of a blank, which is the same stack with a layer of HfO₂, less this stack's. In trials with P alone, no chain of bonds joined the silica to the hafnia in 3 of 16 cells. The shift of such a cell is that of two separate faces with the oxide between them, and not of a bonded gate stack.", "check_against_measurements": "This method missed its check: for six elements, differences between mean shifts were 0.32 V off, where 0.25 was allowed and predicting no change gives 0.44. That supports a large change's direction, and not its size. The other quantities are unchecked. No measured shift was compared for Ba. No measured shift was compared for P.", "limits": "There is no silicon channel, gate metal or fixed charge, and the layer was put at the interface by hand. The potentials have no explicit long-range electrostatics. PET-MAD's energies favour large dipoles more than r²SCAN's do, so it probably exaggerates differences between layers. The slab's free faces can set its gap. The melt's height is fixed by an assumed volume for each oxide, which the added thickness mostly repeats.", "note": "This is one small glass. Its step scatters from glass to glass by 0.6 to 1.2 V, depending on the layer, so only the mean of many is a prediction. A state's shares are as the DFT code divides it among the atoms, and another division would give other shares.", "zero_of_the_shifts": "The blank only adds HfO₂ to HfO₂, which should shift nothing, yet its vacuum step lies 0.26 ± 0.05 V from that of the stack with no layer, for an unknown cause. So the zero of these shifts is unsure by about that much, and those from the blank were mostly more negative than the measured ones.", "threshold_shift_of_all_cells_V": {"mean": -0.84, "standard_error": 0.082, "cells": 128, "mean_from_the_stack_with_no_layer": -0.575}, "r2SCAN": {"vacuum_step_hafnia_less_silica_eV": -0.649, "slab_gap_eV": 4.394, "highest_filled_state_shares": {"O": 0.94, "Si": 0.0, "Hf": 0.06, "P": 0.0, "Ba": 0.0}, "lowest_empty_state_shares": {"O": 0.45, "Si": 0.01, "Hf": 0.5, "P": 0.0, "Ba": 0.03}, "threshold_shift_V": -0.995, "largest_force_left_eV_per_angstrom": 0.091, "dopants": {"Ba": {"effective_coordination_number": 3.87, "oxygen_bond_angstrom": 2.648, "share_of_its_oxygens_on_Si": 0.39, "share_of_its_oxygens_on_Hf": 0.33}, "P": {"effective_coordination_number": 3.88, "oxygen_bond_angstrom": 1.54, "share_of_its_oxygens_on_Si": 0.13, "share_of_its_oxygens_on_Hf": 0.4}}, "Si_O_Si_bridges": 45, "oxygens_on_one_Si": 6, "O_O_bonds": 0}, "structure_from_the_learned_potentials": {"cell_angstrom": [10.5, 10.5, 30.0], "elements": "O O O O O O Si Si Si O O O Si O Si Si Si Si O O O O O Si O O O Si O O Si O O O Si O O O Si O O Si O O O O O Si Si O Si O O O O O Si O O Si O Si O Si Si Si O O Si O O O O Hf Hf O Hf Hf O O Hf O O O Hf O O O O O O O Hf O Hf O O O O O Hf Hf O O O Hf Hf Hf O Hf O Hf O O O Hf O Hf O O O O O Hf O O O O O Hf O O Hf O Hf O O O Hf O O Hf Hf O O O P O Ba O O O Ba O O O O P P O P Ba O O Ba O", "tags": "1100110000001101000110000111010110110110110000010000101110000101010101111222211212222121212221212122212221121111211212122121111222121111111122121111111111111111111111", "positions_angstrom": [[0.871, 5.29, 11.802], [3.331, 5.485, 10.708], [2.245, 6.961, 5.918], [9.739, 0.756, 5.131], [0.696, 1.145, 10.945], [6.796, 10.318, 10.326], [4.377, 3.445, 6.699], [8.325, 4.834, 6.479], [2.793, 5.748, 6.846], [3.972, 4.904, 6.067], [1.731, 2.239, 8.769], [9.006, 8.667, 5.459], [4.326, 0.542, 11.918], [4.483, 9.504, 12.501], [6.05, 4.673, 8.707], [7.145, 0.722, 11.71], [5.438, 9.182, 6.535], [8.047, 7.608, 6.256], [8.058, 1.578, 6.902], [2.258, 3.236, 11.002], [4.069, 7.916, 10.389], [2.16, 9.079, 7.668], [0.265, 2.458, 6.708], [9.608, 6.411, 8.49], [4.755, 3.789, 8.259], [6.978, 4.009, 9.855], [3.089, 7.293, 12.868], [0.865, 10.068, 11.092], [3.973, 8.956, 5.86], [8.715, 4.596, 11.86], [6.451, 1.424, 6.779], [7.88, 2.13, 11.383], [2.9, 4.067, 13.191], [10.213, 9.863, 7.338], [10.035, 4.85, 10.989], [10.348, 3.54, 10.088], [1.187, 9.284, 5.261], [5.568, 6.079, 9.351], [2.534, 2.526, 13.68], [9.506, 5.06, 7.592], [9.529, 6.128, 10.072], [2.403, 4.668, 11.744], [5.422, 9.258, 8.178], [1.712, 4.614, 7.318], [3.032, 2.526, 6.585], [6.487, 8.022, 6.129], [5.645, 2.652, 6.067], [4.024, 6.489, 9.639], [9.346, 2.083, 6.042], [3.34, 6.514, 8.158], [2.411, 8.58, 6.132], [6.914, 4.845, 7.326], [5.709, 1.264, 12.359], [8.411, 7.38, 7.865], [0.274, 9.387, 9.773], [7.816, 10.185, 12.668], [1.101, 2.511, 10.204], [0.404, 7.352, 8.261], [8.251, 6.157, 5.542], [1.647, 2.975, 7.34], [6.047, 0.08, 5.976], [3.434, 8.396, 11.826], [5.942, 1.275, 8.312], [7.375, 3.696, 11.424], [10.173, 9.781, 5.717], [5.565, 0.019, 9.26], [8.738, 3.546, 5.558], [4.321, 0.443, 10.261], [0.667, 8.96, 8.282], [6.292, 4.1, 12.499], [2.311, 9.499, 11.355], [3.172, 1.385, 12.682], [0.168, 4.237, 19.244], [2.029, 4.428, 23.337], [9.026, 4.421, 23.343], [0.277, 0.286, 23.045], [0.283, 7.011, 24.438], [7.456, 2.756, 20.813], [5.335, 6.906, 20.555], [7.28, 5.537, 23.058], [0.186, 8.159, 20.706], [7.28, 0.288, 23.052], [5.532, 5.867, 24.869], [0.262, 3.008, 22.854], [3.779, 1.758, 24.438], [9.036, 4.183, 21.264], [2.027, 0.618, 24.855], [8.244, 9.649, 16.898], [5.526, 3.056, 24.822], [1.931, 4.137, 21.162], [2.038, 8.311, 24.801], [3.796, 8.26, 22.849], [0.274, 1.759, 24.437], [3.676, 5.62, 15.547], [3.787, 7.013, 24.437], [2.194, 0.072, 17.312], [9.033, 8.308, 24.815], [9.075, 1.699, 20.563], [2.033, 5.871, 24.861], [2.021, 3.058, 24.804], [5.533, 9.673, 23.333], [0.317, 2.698, 20.629], [9.029, 0.613, 24.863], [3.782, 0.288, 23.043], [5.537, 8.309, 24.813], [7.328, 8.099, 20.685], [5.75, 5.252, 19.436], [5.532, 4.422, 23.346], [2.018, 9.385, 21.244], [3.744, 8.097, 20.818], [6.048, 0.392, 17.485], [5.284, 0.178, 19.39], [5.524, 0.613, 24.861], [5.713, 1.677, 20.633], [3.781, 4.518, 19.622], [7.276, 1.759, 24.445], [5.562, 9.438, 21.179], [9.028, 9.672, 23.336], [3.74, 1.576, 19.023], [9.036, 5.866, 24.867], [3.787, 3.009, 22.856], [9.017, 6.856, 21.092], [3.784, 5.535, 23.053], [1.868, 5.362, 19.395], [0.416, 9.493, 19.261], [2.121, 6.899, 20.657], [7.419, 4.024, 19.225], [9.02, 3.056, 24.821], [7.275, 3.006, 22.86], [2.031, 9.677, 23.329], [1.017, 1.886, 18.79], [0.279, 5.534, 23.052], [3.754, 2.852, 20.727], [6.826, 9.221, 18.955], [2.018, 0.169, 19.466], [3.722, 9.396, 19.277], [7.395, 6.585, 19.169], [0.103, 6.746, 19.059], [2.062, 1.993, 17.045], [5.656, 4.153, 21.211], [0.277, 8.258, 22.852], [7.285, 7.013, 24.444], [9.039, 5.469, 19.674], [7.286, 8.257, 22.855], [2.615, 4.073, 17.348], [9.507, 8.407, 14.276], [6.826, 9.512, 17.346], [9.921, 0.405, 14.337], [3.752, 8.232, 15.213], [3.081, 2.276, 15.17], [0.867, 2.363, 13.611], [5.072, 4.954, 17.474], [5.969, 3.188, 14.642], [2.984, 6.409, 17.87], [5.962, 8.522, 16.613], [0.338, 2.027, 16.007], [8.944, 2.692, 14.448], [10.208, 1.951, 14.615], [3.608, 5.254, 17.0], [1.354, 9.341, 14.482], [10.483, 9.479, 13.892], [0.023, 8.7, 16.965], [2.066, 1.587, 21.025], [8.937, 9.301, 21.174], [7.986, 7.943, 12.053], [10.437, 9.519, 12.313]]}, "structure_after_r2SCAN": {"cell_angstrom": [10.5, 10.5, 30.0], "elements": "O O O O O O Si Si Si O O O Si O Si Si Si Si O O O O O Si O O O Si O O Si O O O Si O O O Si O O Si O O O O O Si Si O Si O O O O O Si O O Si O Si O Si Si Si O O Si O O O O Hf Hf O Hf Hf O O Hf O O O Hf O O O O O O O Hf O Hf O O O O O Hf Hf O O O Hf Hf Hf O Hf O Hf O O O Hf O Hf O O O O O Hf O O O O O Hf O O Hf O Hf O O O Hf O O Hf Hf O O O P O Ba O O O Ba O O O O P P O P Ba O O Ba O", "tags": "1100110000001101000110000111010110110110110000010000101110000101010101111222211212222121212221212122212221121111211212122121111222121111111122121111111111111111111111", "positions_angstrom": [[0.869, 5.271, 11.798], [3.323, 5.464, 10.698], [2.245, 6.961, 5.918], [9.739, 0.756, 5.131], [0.679, 1.134, 10.937], [6.808, 10.317, 10.305], [4.377, 3.445, 6.699], [8.325, 4.834, 6.479], [2.793, 5.748, 6.846], [3.972, 4.904, 6.067], [1.731, 2.239, 8.769], [9.006, 8.667, 5.459], [4.338, 0.524, 11.882], [4.496, 9.495, 12.481], [6.05, 4.673, 8.707], [7.152, 0.71, 11.691], [5.438, 9.182, 6.535], [8.047, 7.608, 6.256], [8.058, 1.578, 6.902], [2.245, 3.222, 10.99], [4.032, 7.903, 10.398], [2.16, 9.079, 7.668], [0.265, 2.458, 6.708], [9.608, 6.411, 8.49], [4.755, 3.789, 8.259], [6.979, 4.011, 9.855], [3.1, 7.306, 12.912], [0.852, 10.057, 11.095], [3.973, 8.956, 5.86], [8.718, 4.578, 11.856], [6.451, 1.424, 6.779], [7.885, 2.12, 11.369], [2.91, 4.037, 13.17], [10.213, 9.863, 7.338], [10.032, 4.838, 10.983], [10.339, 3.534, 10.072], [1.187, 9.284, 5.261], [5.558, 6.075, 9.348], [2.558, 2.486, 13.624], [9.506, 5.06, 7.592], [9.535, 6.118, 10.068], [2.4, 4.646, 11.736], [5.422, 9.258, 8.178], [1.712, 4.614, 7.318], [3.032, 2.526, 6.585], [6.487, 8.022, 6.129], [5.645, 2.652, 6.067], [4.015, 6.482, 9.644], [9.346, 2.083, 6.042], [3.34, 6.514, 8.158], [2.411, 8.58, 6.132], [6.914, 4.845, 7.326], [5.713, 1.252, 12.323], [8.411, 7.38, 7.865], [0.284, 9.386, 9.766], [7.808, 10.177, 12.661], [1.084, 2.498, 10.2], [0.404, 7.352, 8.261], [8.251, 6.157, 5.542], [1.647, 2.975, 7.34], [6.047, 0.08, 5.976], [3.423, 8.393, 11.844], [5.942, 1.275, 8.312], [7.373, 3.682, 11.426], [10.173, 9.781, 5.717], [5.575, 0.012, 9.252], [8.738, 3.546, 5.558], [4.318, 0.417, 10.232], [0.667, 8.96, 8.282], [6.297, 4.088, 12.505], [2.295, 9.488, 11.376], [3.161, 1.357, 12.605], [0.285, 4.125, 19.102], [2.143, 4.288, 23.199], [9.14, 4.282, 23.205], [0.391, 0.147, 22.908], [0.397, 6.872, 24.3], [7.571, 2.633, 20.672], [5.429, 6.78, 20.399], [7.394, 5.397, 22.92], [0.301, 8.029, 20.573], [7.394, 0.148, 22.914], [5.646, 5.728, 24.732], [0.376, 2.868, 22.716], [3.893, 1.619, 24.3], [9.149, 4.054, 21.121], [2.141, 0.479, 24.717], [8.383, 9.67, 16.796], [5.64, 2.916, 24.685], [2.046, 4.016, 21.014], [2.152, 8.172, 24.664], [3.91, 8.121, 22.712], [0.388, 1.62, 24.299], [3.83, 5.549, 15.413], [3.901, 6.874, 24.3], [2.3, -0.047, 17.181], [9.147, 8.169, 24.677], [9.181, 1.579, 20.412], [2.147, 5.732, 24.723], [2.135, 2.918, 24.666], [5.647, 9.533, 23.196], [0.414, 2.583, 20.5], [9.143, 0.474, 24.725], [3.896, 0.148, 22.906], [5.651, 8.17, 24.675], [7.443, 7.992, 20.54], [5.862, 5.128, 19.306], [5.646, 4.283, 23.208], [2.133, 9.257, 21.106], [3.862, 7.984, 20.684], [6.158, 0.345, 17.361], [5.387, 0.066, 19.251], [5.638, 0.473, 24.723], [5.823, 1.56, 20.488], [3.894, 4.381, 19.472], [7.39, 1.62, 24.307], [5.672, 9.313, 21.028], [9.142, 9.533, 23.198], [3.834, 1.461, 18.879], [9.15, 5.726, 24.729], [3.901, 2.869, 22.719], [9.133, 6.728, 20.955], [3.898, 5.396, 22.915], [1.987, 5.24, 19.261], [0.514, 9.378, 19.14], [2.246, 6.78, 20.501], [7.527, 3.909, 19.081], [9.134, 2.917, 24.683], [7.389, 2.866, 22.722], [2.145, 9.537, 23.192], [1.12, 1.768, 18.682], [0.393, 5.394, 22.914], [3.857, 2.724, 20.592], [6.915, 9.113, 18.782], [2.116, 0.038, 19.35], [3.828, 9.282, 19.134], [7.506, 6.478, 19.037], [0.217, 6.636, 18.922], [2.166, 1.879, 16.962], [5.768, 4.037, 21.068], [0.391, 8.119, 22.714], [7.399, 6.873, 24.307], [9.15, 5.352, 19.536], [7.4, 8.118, 22.717], [2.733, 3.988, 17.19], [9.513, 8.421, 14.276], [6.959, 9.483, 17.191], [9.885, 0.432, 14.274], [3.741, 8.253, 15.273], [3.152, 2.195, 15.086], [0.894, 2.335, 13.571], [5.192, 4.829, 17.328], [5.974, 3.192, 14.699], [3.117, 6.317, 17.725], [6.131, 8.514, 16.386], [0.406, 1.973, 15.966], [9.003, 2.746, 14.458], [10.24, 1.955, 14.593], [3.731, 5.16, 16.856], [1.337, 9.389, 14.453], [10.463, 9.511, 13.871], [0.087, 8.52, 16.882], [2.178, 1.461, 20.904], [9.043, 9.174, 21.021], [7.922, 7.879, 12.224], [10.409, 9.5, 12.296]]}, "run_times": ["melt and quench of 2 cells with the learned potential PET-MAD, 64 runs (166 atoms): 2,567 to 7,205 s each on 4 vCPUs (AMD EPYC, Intel Xeon).", "r²SCAN relaxation, 128 runs (166 atoms): 124 to 1,775 s each on 16 vCPUs (AMD EPYC, Intel Xeon).", "HSE06 single point, 4 runs (166 atoms): 391 to 830 s each on 16 vCPUs (AMD EPYC)."]}